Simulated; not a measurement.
{"formula": "Tl3MnPa2S6", "space_group": "C2/m", "property": "orbital make-up of the electronic states", "method": {"name": "r²SCAN+rVV10, with Löwdin's projections of the states", "program": "our DFT code", "known_error": "In our tests on 61 crystals, our DFT code and VASP agreed within 0.05 eV on a centre and 1 point on a share nine times in ten, but another choice of orbitals often changes a share by 10 to 60% of itself, and typically moves a centre by 0.1 eV, or by 0.3 for an early metal's d and 0.7 for a metal's p."}, "notes": ["Our DFT code projects the states on free atoms' orbitals, made orthogonal by Löwdin's method, and our own script averages over energy, so counts and shares are approximate.", "A shell's centre is the mean energy of the middle 80% of its filled states, over all its element's atoms, and its marks are the means around their 10% and 90% points. Its count includes its share of the bonds, so a formally empty shell has one too.", "Energies are from the valence-band top, and states are counted down to −12 eV, or −17 for Tl 6s, Tl 6p, Pa 6d and S 3p. A shell may have gaps between its marks, so its centre is a mean and needn't be a level. Weight in a distant band can pull a mark far out, and the centre too.", "In reality the 5f states of Pa are much changed by spin–orbit coupling and by correlation, which are left out, so their figures are only a rough guide.", "The shares of the highest filled and the lowest empty state are means over any states that are degenerate with them. Those within 0.3 eV can differ, since a flatter band nearby can outweigh that state.", "The rest of the states lies in shells that aren't named, such as most elements' outer s, or in no orbital, as between the atoms. Most metals' empty p shells aren't projected on, so their neighbours' counts and shares take in part of that weight.", "The d shell of Pa is wide enough to take in part of the neighbours' states, so its weight in the filled states can be too high.", "These states are calculated without spin–orbit coupling, which would split Tl 6p, and could mix or swap the make-up of the band edges.", "The remaining notes are on the crystal's structure and ground state.", "Few compounds of Pa have been made, so a missing competing phase is likelier than usual.", "A partly filled 5f shell has several states in r²SCAN, and a calculation can end in one that is up to 0.1 eV per atom above the lowest, with another gap and another ranking of the magnetic orders.", "r²SCAN puts the filled 5f levels of protactinium too high and the empty ones too low, so the real gap may be much wider than r²SCAN's.", "The ground state's two gaps alone don't show whether spin–orbit coupling has inverted the bands.", "r²SCAN+rVV10 can choose the wrong magnetic order, or give one to a crystal that really has none."], "caution": "The crystal's structure or ground state is in some doubt; see the notes after the results.", "structure": {"cell": {"a": 6.722, "b": 11.623, "c": 7.978, "beta": 106.29}, "sites": [["Tl", "2a", 0, 0, 0], ["Tl", "4g", 0, 0.334, 0], ["Mn", "2d", 0, 0.5, 0.5], ["Pa", "4h", 0, 0.1664, 0.5], ["S", "4i", 0.2453, 0, 0.7003], ["S", "8j", 0.2262, 0.3396, 0.6976]], "relaxed_in": "r²SCAN+rVV10", "starting_structure": "a calculated one from the Alexandria database"}, "values": {"filled_shells": {"Tl 6s": {"electrons_per_atom": 1.8, "centre_eV": -5.84, "lower_mark_eV": -7.7, "upper_mark_eV": -2.6}, "Tl 6p": {"electrons_per_atom": 1.0, "centre_eV": null, "lower_mark_eV": null, "upper_mark_eV": -1.8}, "Mn 3d": {"electrons_per_atom": 5.3, "centre_eV": -3.98, "lower_mark_eV": -5.1, "upper_mark_eV": -2.0}, "Pa 6d": {"electrons_per_atom": 2.5, "centre_eV": null, "lower_mark_eV": null, "upper_mark_eV": -1.4}, "Pa 5f": {"electrons_per_atom": 1.8, "centre_eV": -1.33, "lower_mark_eV": -4.1, "upper_mark_eV": 0.0}, "S 3p": {"electrons_per_atom": 4.5, "centre_eV": -3.95, "lower_mark_eV": -5.8, "upper_mark_eV": -2.5}}, "shares_within_0.3_eV_of_the_valence_band_top_percent": {"Pa 5f": 69, "Pa 6d": 16, "Tl 6p": 6, "S 3p": 4, "Mn 3d": 2, "the rest": 3}, "shares_within_0.3_eV_of_the_conduction_band_bottom_percent": {"Pa 5f": 48, "Tl 6p": 16, "Pa 6d": 14, "Mn 3d": 9, "S 3p": 6, "Tl 6s": 1, "the rest": 6}, "shares_of_the_highest_filled_state_percent": {"Pa 5f": 80, "Pa 6d": 11, "S 3p": 6, "Tl 6p": 1, "the rest": 2}, "shares_of_the_lowest_empty_state_percent": {"Pa 5f": 70, "Mn 3d": 14, "Pa 6d": 8, "Tl 6p": 3, "S 3p": 1, "Tl 6s": 1, "the rest": 3}}, "ground_state": {"method": "r²SCAN+rVV10", "program": "our DFT code", "energy_above_hull_meV_per_atom": 83, "magnetic_order": "antiferromagnetic"}, "notes_on_the_results": {"notes": ["Part of Tl 6p lies far down, among the s bands, which pull its lower mark down to −13.6 eV, and can pull its centre too, which comes out at −5.85 eV, so neither is given as a value.", "Part of Pa 6d lies far down, among the s bands, which pull its lower mark down to −13.8 eV, and can pull its centre too, which comes out at −5.55 eV, so neither is given as a value.", "The remaining notes are on the crystal's structure and ground state.", "The ground state's moments on protactinium are the spins alone, without the orbital moments that spin–orbit coupling brings. The real moments on protactinium, and their order, may be quite different, or they may vanish."]}, "run_times": {"this_property": ["Our DFT code, r²SCAN+rVV10 single point with density of states (24 atoms, 75 k-points, 400-point k-mesh for the density of states, spin-polarised): 2.9 min on 16 vCPUs (Intel Xeon)."]}}